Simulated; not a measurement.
{"formula": "Tl2Tm2PaS6", "space_group": "C2/m", "property": "refractive index and optical absorption", "method": {"name": "r²SCAN+rVV10 by independent particles, moved to HSE06's gap, without excitons, local fields, phonons or spin–orbit coupling", "program": "our DFT code", "known_error": "We have no test on magnets or with 4f electrons held in the core, and in our tests on 54 other crystals with direct gaps over 1.2 eV, it missed the refractive index measured below the gap by 3% on average."}, "notes": ["Spin–orbit coupling, which is left out, splits a partly filled f shell, and may change the gap and this spectrum markedly.", "The onsets share the error of HSE06's gap. We have no test on such magnets, and in our tests on four magnetic dioxides of actinides HSE06 missed the measured gap by 0.3 eV on average.", "Coordinates of k are in the reciprocal axes of the conventional cell.", "The remaining notes are on the crystal's structure and ground state.", "Few compounds of Pa have been made, so a missing competing phase is likelier than usual.", "Tm is calculated as trivalent, with its 4f electrons held in the core, so their moment and levels are left out. Its PAW file is pslibrary's, regenerated with an added f projector that was set by agreement with VASP.", "Tm's empty 4f level may really lie below the conduction band, and narrow the gap.", "A partly filled 5f shell has several states in r²SCAN, and a calculation can end in one that is up to 0.1 eV per atom above the lowest, with another gap and another ranking of the magnetic orders.", "r²SCAN puts the filled 5f levels of protactinium too high and the empty ones too low, so the real gap may be much wider than r²SCAN's.", "With spin–orbit coupling a gap in r²SCAN+rVV10 is usually too narrow, so it needn't be nearer the real one than the gap without.", "The ground state's values with spin–orbit coupling are our DFT code's without it, plus the changes that VASP finds in r²SCAN, since our DFT code can't add it with our PAW files that hold 4f electrons in the core.", "r²SCAN+rVV10 can choose the wrong magnetic order, or give one to a crystal that really has none."], "caution": "The crystal's structure or ground state is in some doubt; see the notes after the results.", "structure": {"cell": {"a": 6.844, "b": 11.883, "c": 7.822, "beta": 107.02}, "sites": [["Tl", "4g", 0, 0.1668, 0], ["Tm", "4h", 0, 0.3335, 0.5], ["Pa", "2c", 0, 0, 0.5], ["S", "4i", 0.2702, 0, 0.3035], ["S", "8j", 0.2324, 0.1687, 0.6957]], "relaxed_in": "r²SCAN+rVV10", "starting_structure": "a calculated one from the Alexandria database"}, "values": {"refractive_index_at_long_wavelengths": 2.34, "electronic_permittivity": 5.5, "refractive_index_at_589_nm": 2.66, "refractive_index_at_589_nm_by_polarisation": {"nearly perpendicular to the ab plane": 2.46, "at 8° from a": 2.73, "along b": 2.78}, "birefringence_at_long_wavelengths": 0.049, "birefringence_at_589_nm": 0.319, "abbe_number": null, "onset_of_direct_absorption_at_1_per_μm_eV": 2.06, "onset_above_band_gap_eV": 0.05, "onset_of_direct_absorption_at_10_per_μm_eV": 4.56, "direct_absorption_at_589_nm_per_μm": 3.0, "efficiency_of_an_ideal_solar_cell_0.5_μm_thick_by_direct_absorption_percent": 17.8}, "ground_state": {"method": "r²SCAN+rVV10", "program": "our DFT code", "energy_above_hull_meV_per_atom": 40, "magnetic_order_without_4f_moments": "ferromagnetic", "kind_of_order_is_decided_in_this_method": false}, "notes_on_the_results": {"notes": ["Every transition is moved up by 1.35 eV, which makes the least direct gap 2.02 eV, as in HSE06. That is also its band gap, to within 0.02 eV.", "The transition across r²SCAN+rVV10's least direct gap, at a point near k = (0.18, 1, −0.27), is weak: its Kane energy 2|p|²/m is 0.02 eV, as a mean over polarisations. The first transition at that point whose mean Kane energy is 1 eV or more lies 2.65 eV higher.", "Some polarisation reaches 1 per μm at 2.03 eV, and at 2.11 eV all of them do, a spread of 0.08 eV. The first polarisation lies at 45° from a and the last along c, 64° apart.", "Up to 9 eV, the mean ε₂, smoothed by 0.1 eV, has peaks of 1.2 at 2.2 eV, 0.32 at 3.2 eV and 10 at 6.7 eV.", "Light of 589 nm lies above the direct gap, so the index there is the real part of a complex one, which we haven't tested and which can change fast with the wavelength. The mean index doesn't rise from 656 nm to 486, where it is 2.49 and 2.41, so it has no Abbe number.", "Sunlight (AM1.5G) offers 14.5 mA/cm² above the band gap of 2.00 eV, of which a film 500 nm thick on a mirror, with no reflection at its front, absorbs 11.4. With only the radiative loss of a perfect absorber with that gap, a film's efficiency would be 17.8%. That is as uncertain as the absorption near the edge.", "The shift exceeds the gap that it corrects, so the strength of the absorption near the edge is uncertain. Where that absorption is strong, the index is uncertain too, even at long wavelengths. In a magnet one shift for all transitions is crude, and those within an ion's own shell, which colour many such crystals, are missing. With Tl and Pa, spin–orbit coupling could lower the edge by anything from almost nothing to about 1.2 eV, and no value from this spectrum is corrected for that. If p, d or f levels of Tl and Pa form a band edge, spin–orbit coupling mixes them, which can brighten a weak or forbidden transition, though not one that parity forbids, and can shrink the spread between polarisations. The 4f electrons of Tm are held in the core, so every transition from or to them is missing, and the real crystal can absorb light below these onsets. r²SCAN+rVV10 misplaces the f levels of Pa, so the transitions from or to them are unreliable.", "The remaining notes are on the crystal's structure and ground state.", "The ground state's moments on protactinium are the spins alone, without the orbital moments that spin–orbit coupling brings. The real moments on protactinium, and their order, may be quite different, or they may vanish.", "The magnetic order is undecided, since the lowest states are too close to rank with confidence.", "The ground state's band edges weren't searched for again with spin–orbit coupling, so its gap with that may be too wide."]}, "run_times": {"this_property": ["Our DFT code, HSE06 single point with band energies, 2 runs (11 atoms, 3×3×3 k-mesh, bands at 6 k-points, spin-polarised): 4.4 to 4.7 min each on 16 vCPUs (Intel Xeon).", "Our DFT code, PBEsol+U single point, 2 runs (11 atoms, 12 k-points, spin-polarised): 17 to 38 s each on 4 vCPUs (Intel Xeon).", "Our DFT code, PBEsol+U search for the lowest filling of the orbitals (11 atoms, 12 k-points, spin-polarised, light settings): 2.3 min on 4 vCPUs (Intel Xeon).", "Our DFT code, r²SCAN+rVV10 single point with independent-particle optics, 2 runs (11 atoms, 160 k-points, spin-polarised): 42 s (1 k-point for the optics, 40 empty bands) and 10 min (77 empty bands, k·p interpolation between the k-points) on 16 vCPUs (Intel Xeon).", "Together these used 5.6 vCPU-hours."]}}